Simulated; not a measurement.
{"formula": "Sr3B2N4", "space_group": "P2_12_12_1", "property": "spin–orbit splittings at the band edges", "method": {"name": "r²SCAN with spin–orbit coupling", "program": "dft", "known_error": "In our tests on 11 semiconductors with no atom heavier than tellurium, r²SCAN's split-off energies were typically 5% under the measured ones (in Carrier and Wei, arXiv:cond-mat/0403409), while its gaps are usually too narrow, and its spin splittings have had only one test against measurement (Sakano et al., arXiv:1205.3005)."}, "notes": ["The bands, and so the gap, were made self-consistent with spin–orbit coupling, with no atom moved.", "Coordinates of k are in the reciprocal axes of the conventional cell.", "The remaining notes are on the crystal's structure and ground state.", "The gap in r²SCAN is typically 20 to 30% too narrow, by our tests."], "structure": {"cell": {"a": 3.972, "b": 10.709, "c": 13.785}, "sites": [["Sr", "4a", 0.0979, 0.1892, 0.3866], ["Sr", "4a", 0.1464, 0.4545, 0.8282], ["Sr", "4a", 0.2187, 0.344, 0.0926], ["B", "4a", 0.0906, 1.0001, 0.0207], ["B", "4a", 0.239, 0.1364, 0.7602], ["N", "4a", 0.0804, 0.3953, 0.4952], ["N", "4a", 0.0925, 0.2461, 0.7425], ["N", "4a", 0.1375, 0.9755, 0.2843], ["N", "4a", 0.2074, 0.1166, 0.0372]], "relaxed_in": "r²SCAN", "starting_structure": "a calculated one from the Open Quantum Materials Database"}, "values": {"r²SCAN_gap_without_the_coupling_eV": 3.27, "r²SCAN_gap_with_the_coupling_eV": 3.27, "valence_top_at": "near k = (0.27, 0.33, 0)", "conduction_bottom_at": "Γ", "valence_spin_splitting_meV": 4, "conduction_spin_splitting_meV": 0, "conduction_spin_splitting_coefficient_α_eV_Å": "under 0.05"}, "ground_state": {"method": "r²SCAN", "program": "dft", "energy_above_hull_meV_per_atom": 0, "magnetic_order": "none"}, "notes_on_the_results": {"notes": ["Without the coupling, neither edge is a threefold level that lies clear of the other bands, so no split-off energy is given.", "Spins at the valence edge: the band's two branches lie 4.3 meV apart. The edge is a valley away from the k-points at which time reversal makes them meet, so it has no linear coefficient.", "Spins at the conduction edge: the band's two branches lie within 1 meV of each other. Near Γ they have no splitting that is linear in k, or one with a coefficient under 0.05 eV Å."]}, "run_times": {"this_property": ["r²SCAN+SOC single point with band energies (36 atoms, 20 k-points, with a search for the band edges over many further k-points): 3.1 min on 16 vCPUs (AMD EPYC)."]}}